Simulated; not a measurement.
{"formula": "MnRhO4", "space_group": "P2_1/c", "property": "plasma frequency and Fermi velocity", "method": {"name": "r²SCAN+U (U = 1.7 eV on Mn)", "program": "The DFT code and BoltzTraP2 26.3.1", "known_error": "In our tests on 28 metals, its plasma frequencies missed the measured ones by 13% in the median and were mostly too high, most of all in the magnets Fe and FeSn, at 1.7 and 2.6 times the measured."}, "notes": ["BoltzTraP2 interpolated the bands from 1332 irreducible k-points. The sums over the Fermi surface are at 300 K, without spin–orbit coupling. The plasma frequency is Drude's, unscreened. All electrons are taken to have one mean free path λ, which isn't calculated. Correlations that make electrons heavier are left out.", "These figures depend on the U, and this method can leave a real Mott insulator metallic.", "These are the figures of the magnetic order that is given, and can change much with that order.", "The remaining notes are on the crystal's structure and ground state.", "r²SCAN+U can choose the wrong magnetic order, or give one to a crystal that really has none."], "caution": "Some of these results are doubtful; see the notes after them.", "values": {"plasma_frequency_eV": 1.03, "rms_fermi_velocity_1e5_m_per_s": 1.83, "resistivity_times_mean_free_path_1e-16_ohm_m2": 92.7, "lowest_plasma_frequency_eV": 0.7, "highest_plasma_frequency_eV": 1.27, "resistivity_times_mean_free_path_along_best_axis_1e-16_ohm_m2": 64.6, "resistivity_times_mean_free_path_along_worst_axis_1e-16_ohm_m2": 162, "spin_polarisation_of_current_percent": 100}, "structure": {"cell": {"a": 5.375, "b": 4.422, "c": 5.382, "beta": 112.69}, "sites": [["Mn", "2a", 0, 0, 0], ["Rh", "2d", 0.5, 0, 0.5], ["O", "4e", 0.1494, 0.2137, 0.3294], ["O", "4e", 0.3357, 0.6968, 0.6447]], "relaxed_in": "r²SCAN+U (U = 1.7 eV on Mn)", "starting_structure": "a calculated one from the Alexandria database"}, "ground_state": {"method": "r²SCAN+U", "program": "dft", "energy_above_hull_meV_per_atom": 21, "magnetic_order": "ferrimagnetic", "kind_of_order_is_decided_in_this_method": false}, "notes_on_the_results": {"notes": ["The plasma frequency is 1.27 eV at 11° from c, 1.03 along b and 0.70 at 11° from the normal to the bc plane, with a root mean square of 1.03.", "The resistivity times λ is 64.6 × 10⁻¹⁶ Ω m² at 13° from c, 93.3 along b and 162 at 13° from the normal to the bc plane, with a harmonic mean of 92.7.", "The mean plasma frequency is 1.03 eV for the majority spin and 0.01 eV for the minority spin, which add in squares. In these sums the two spins have 0.12 and 0.00 states per eV and atom. With one relaxation time, the current's spin polarisation is 100%, in favour of the majority spin.", "In this method it has few carriers, whose number rests on a slight overlap of the bands, so these figures are only rough.", "The remaining notes are on the crystal's structure and ground state.", "The magnetic order is undecided, since the lowest states are too close to rank with confidence.", "The crystal comes out as a metal with its U, which suits insulators: a U favours moments, and an order of charges or orbitals that would open a gap can be missed.", "The ground state leaves out spin–orbit coupling, which is strong on Rh, and can change or remove the moments, and with them the order and any gap."]}, "run_times": {"this_property": ["r²SCAN+U single point with band energies, 6 runs (12 atoms, 720 k-points, spin-polarised): from 25 s (bands at 185 k-points) to 45 s (bands at 320 k-points) on 16 vCPUs (AMD EPYC), summing to 3.5 min.", "BoltzTraP2, band interpolation and Boltzmann transport, 3 runs (12 atoms, 7 bands): from 3 s (185 irreducible k-points) to 7 s (1,332 irreducible k-points) on 4 vCPUs (AMD EPYC), summing to 14 s.", "Together these used 58 vCPU-minutes."]}}